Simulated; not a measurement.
{"formula": "Rb2Sc4O7", "space_group": "P-31m", "property": "orbital make-up of the electronic states", "method": {"name": "r²SCAN, with Löwdin's projections of the states", "program": "our DFT code", "known_error": "In our tests on 61 crystals, our DFT code and VASP agreed within 0.05 eV on a centre and 1 point on a share nine times in ten, but another choice of orbitals often changes a share by 10 to 60% of itself, and typically moves a centre by 0.1 eV, or by 0.3 for an early metal's d and 0.7 for a metal's p."}, "notes": ["Our DFT code projects the states on free atoms' orbitals, made orthogonal by Löwdin's method, and our own script averages over energy, so counts and shares are approximate.", "A shell's centre is the mean energy of the middle 80% of its filled states, over all its element's atoms, and its marks are the means around their 10% and 90% points. Its count includes its share of the bonds, so a formally empty shell has one too.", "What a shell has below the lowest energy that is counted, as in the 2s bands of N, O and F, is left out, so its count can be short.", "Energies are from the valence-band top, and states are counted down to −12 eV, or −17 for Rb 4p. A shell may have gaps between its marks, so its centre is a mean and needn't be a level. Weight in a distant band can pull a mark far out, and the centre too.", "The shares of the highest filled and the lowest empty state are means over any states that are degenerate with them. Those within 0.3 eV can differ, since a flatter band nearby can outweigh that state.", "The rest of the states lies in shells that aren't named, such as most elements' outer s, or in no orbital, as between the atoms. Most metals' empty p shells aren't projected on, so their neighbours' counts and shares take in part of that weight.", "The d shell of Sc is wide enough to take in part of the neighbours' states, so its weight in the filled states can be too high.", "These states are calculated without spin–orbit coupling, which would split Rb 4p.", "The remaining notes are on the crystal's structure and ground state.", "The gap in r²SCAN is typically 20 to 30% too narrow, by our tests."], "structure": {"cell": {"a": 5.51, "c": 7.219}, "sites": [["Rb", "2c", "1/3", "2/3", 0], ["Sc", "2d", "1/3", "2/3", 0.5], ["Sc", "2e", 0, 0, 0.2717], ["O", "1a", 0, 0, 0], ["O", "6k", 0.352, 0, 0.3389]], "relaxed_in": "r²SCAN", "starting_structure": "a calculated one from the Open Quantum Materials Database"}, "values": {"filled_shells": {"Rb 4p": {"electrons_per_atom": 6.0, "centre_eV": -9.78, "lower_mark_eV": -10.7, "upper_mark_eV": -9.1}, "Sc 3d": {"electrons_per_atom": 1.2, "centre_eV": -1.92, "lower_mark_eV": -2.7, "upper_mark_eV": -1.0}, "O 2p": {"electrons_per_atom": 5.0, "centre_eV": -1.45, "lower_mark_eV": -2.5, "upper_mark_eV": -0.3}}, "shares_within_0.3_eV_of_the_valence_band_top_percent": {"O 2p": 95, "Sc 3d": 2, "the rest": 3}, "shares_within_0.3_eV_of_the_conduction_band_bottom_percent": {"Sc 3d": 88, "O 2p": 5, "the rest": 7}, "shares_of_the_highest_filled_state_percent": {"O 2p": 98, "the rest": 2}, "shares_of_the_lowest_empty_state_percent": {"Sc 3d": 88, "O 2p": 4, "the rest": 8}}, "ground_state": {"method": "r²SCAN", "program": "our DFT code", "energy_above_hull_meV_per_atom": 31, "magnetic_order": "none"}, "notes_on_the_results": {"notes": ["The highest energy at which Rb 4p holds most of the states is −8.96 eV, and the next band begins 6.00 eV above that."]}, "run_times": {"this_property": ["Our DFT code, r²SCAN single point with density of states (13 atoms, 144 k-points, 1,152-point k-mesh for the density of states): 8 s on 16 vCPUs (AMD EPYC)."]}}